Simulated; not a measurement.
{"material": "amorphous SiO₂/largely crystalline HfO₂ with an oxide layer of 75% Ge and 25% B", "family": "dipole layers between amorphous silica and largely crystalline hafnia", "design": {"dopant": "Ge", "codopant": "B", "share": 25}, "added_cations_1e14_per_cm2": {"B": 1.81, "Ge": 5.44}, "method": "Learned potentials made this structure. NEP89 quenched the two films, and PET-MAD relaxed them, and then, with every mass set to 25 u, melted the middle of the stack at 5000 K, held it at 3200 K for 4.5 ps, cooled it to 1400 K in 9 ps and then to 100 K, and relaxed it. r²SCAN at 500 eV (PAW, Γ point, dipole correction) then relaxed it for up to 12 steps, towards 0.12 eV/Å. Atoms tagged 0 stayed where the potentials put them, and those tagged 2 moved as one body. The undoped stacks' and crystalline oxides' values were calculated beforehand in the DFT code, with the same PAW files. A threshold shift is the vacuum step of a blank, which is the same stack with a layer of HfO₂, less this stack's.", "check_against_measurements": "This method missed its check: for six elements, differences between mean shifts were 0.32 V off, where 0.25 was allowed and predicting no change gives 0.44. That supports a large change's direction, and not its size. The other quantities are unchecked. No measured shift was compared for B. No measured shift was compared for Ge.", "limits": "There is no silicon channel, gate metal or fixed charge, and the layer was put at the interface by hand. The potentials have no explicit long-range electrostatics. PET-MAD's energies favour large dipoles more than r²SCAN's do, so it probably exaggerates differences between layers. The slab's free faces can set its gap. The melt's height is fixed by an assumed volume for each oxide, which the added thickness mostly repeats.", "note": "This is one small glass. Its step scatters from glass to glass by 0.6 to 1.2 V, depending on the layer, so only the mean of many is a prediction. A state's shares are as the DFT code divides it among the atoms, and another division would give other shares.", "zero_of_the_shifts": "The blank only adds HfO₂ to HfO₂, which should shift nothing, yet its vacuum step lies 0.26 ± 0.05 V from that of the stack with no layer, for an unknown cause. So the zero of these shifts is unsure by about that much, and those from the blank were mostly more negative than the measured ones. This layer's mean shift is negative from the blank and positive from the stack with no layer, so the calculation doesn't show which way it moves a threshold.", "threshold_shift_of_all_cells_V": {"mean": -0.161, "standard_error": 0.087, "cells": 124, "mean_from_the_stack_with_no_layer": 0.099}, "r2SCAN": {"vacuum_step_hafnia_less_silica_eV": -1.844, "slab_gap_eV": 4.244, "highest_filled_state_shares": {"O": 0.95, "Si": 0.0, "Hf": 0.05, "Ge": 0.0, "B": 0.0}, "lowest_empty_state_shares": {"O": 0.48, "Si": 0.0, "Hf": 0.44, "Ge": 0.07, "B": 0.0}, "threshold_shift_V": -0.155, "largest_force_left_eV_per_angstrom": 0.108, "dopants": {"B": {"effective_coordination_number": 3.0, "oxygen_bond_angstrom": 1.375, "share_of_its_oxygens_on_Si": 0.5, "share_of_its_oxygens_on_Hf": 0.33}, "Ge": {"effective_coordination_number": 4.1, "oxygen_bond_angstrom": 1.762, "share_of_its_oxygens_on_Si": 0.32, "share_of_its_oxygens_on_Hf": 0.5}}, "Si_O_Si_bridges": 40, "oxygens_on_one_Si": 16, "O_O_bonds": 0}, "HSE06_on_that_structure": {"vacuum_step_hafnia_less_silica_eV": -1.934, "slab_gap_eV": 5.286}, "structure_from_the_learned_potentials": {"cell_angstrom": [10.5, 10.5, 29.0], "elements": "O O O O Si O O Si O O O Si O O Si O O Si O O O O O O O O O O Si O Si O Si O O Si O Si O O O O Si O Si O O Si O O Si Si Si O O Si O O O O O Si Si O Si Si O Si Si Si O O O O O O O O O O O Hf Hf O Hf Hf O O O O O O O O O O O O O Hf O Hf O Hf O O O Hf O O O O Hf O O O O O Hf O Hf O Hf Hf Hf Hf Hf Hf Hf Hf O O O Hf Hf O O Hf O O O Hf O Hf O O O Ge O O Ge Ge O O O O O Ge Ge O Ge O O B O O B", "tags": "10111101010011110011001101001001100010001001010101010111000000010100100111211111222121211122212122222212121112221111221211211111212212222222111211111111111111111111111", "positions_angstrom": [[2.629, 1.787, 12.646], [8.316, 8.392, 5.41], [4.73, 3.314, 11.768], [2.429, 3.798, 10.943], [2.118, 4.892, 12.142], [8.373, 4.466, 12.08], [6.318, 6.711, 5.231], [4.2, 2.152, 12.809], [1.421, 1.264, 5.485], [3.732, 10.109, 9.973], [6.534, 1.057, 5.91], [5.37, 5.598, 5.923], [1.002, 9.806, 9.491], [4.3, 4.896, 9.444], [8.882, 7.592, 10.774], [0.509, 5.12, 12.002], [9.181, 1.003, 5.551], [1.27, 0.757, 8.782], [0.684, 10.487, 12.037], [10.364, 2.627, 12.248], [0.269, 9.429, 5.686], [5.67, 9.144, 5.718], [8.003, 7.127, 12.04], [3.444, 7.488, 9.077], [2.613, 5.385, 7.526], [4.28, 2.199, 9.497], [7.86, 4.992, 8.087], [8.038, 2.604, 7.268], [3.956, 3.576, 10.336], [3.978, 0.631, 5.686], [2.709, 4.539, 6.142], [9.159, 6.306, 9.855], [3.627, 8.532, 10.325], [3.137, 3.019, 6.439], [5.168, 0.045, 7.983], [8.206, 8.943, 8.31], [1.266, 1.829, 9.959], [0.126, 0.5, 6.068], [1.202, 4.577, 5.549], [2.591, 0.856, 7.855], [4.43, 2.606, 14.34], [9.595, 8.329, 7.731], [6.825, 8.054, 5.992], [6.16, 0.52, 10.447], [2.78, 1.459, 6.354], [8.727, 9.939, 14.825], [8.992, 4.563, 5.748], [7.771, 5.748, 12.898], [10.44, 6.802, 5.757], [7.219, 10.42, 12.553], [10.389, 5.257, 6.23], [0.927, 9.251, 11.019], [3.793, 6.082, 8.366], [10.272, 8.187, 11.302], [9.641, 3.79, 9.98], [7.259, 10.303, 14.198], [3.939, 5.173, 5.254], [8.042, 10.459, 7.744], [7.034, 8.044, 7.621], [0.086, 0.824, 7.681], [4.993, 6.322, 7.323], [9.786, 8.22, 6.116], [7.77, 4.099, 6.737], [8.151, 8.76, 9.902], [9.235, 4.966, 8.956], [4.852, 0.654, 9.454], [6.305, 4.276, 6.079], [5.329, 0.082, 6.36], [9.844, 4.016, 11.587], [7.97, 1.132, 6.632], [10.423, 5.112, 7.864], [2.32, 8.484, 11.278], [4.543, 3.831, 20.037], [1.846, 3.834, 19.122], [5.726, 7.086, 23.715], [7.674, 2.009, 18.691], [9.643, 8.849, 18.1], [4.472, 9.29, 18.639], [6.701, 0.266, 17.375], [6.752, 8.056, 17.751], [8.488, 1.834, 21.953], [1.768, 8.831, 23.341], [4.355, 0.083, 22.242], [3.074, 3.61, 16.564], [9.602, 3.584, 22.242], [8.57, 7.07, 18.397], [5.767, 5.329, 21.759], [7.087, 10.42, 19.676], [6.267, 9.116, 14.745], [9.84, 5.49, 17.988], [8.168, 7.08, 23.767], [2.916, 0.082, 23.766], [3.24, 5.333, 21.954], [4.255, 0.408, 16.243], [0.475, 7.084, 23.713], [7.189, 6.977, 19.943], [5.726, 3.582, 23.717], [0.518, 8.83, 21.756], [2.916, 3.582, 23.769], [1.768, 5.332, 23.341], [8.167, 0.082, 23.765], [7.02, 8.831, 23.342], [3.912, 8.014, 16.492], [1.769, 1.83, 23.341], [9.824, 7.131, 20.066], [0.517, 5.333, 21.755], [9.07, 7.185, 16.284], [0.619, 8.955, 19.602], [8.352, 3.569, 16.288], [3.239, 1.834, 21.953], [8.49, 8.832, 21.952], [8.488, 5.333, 21.951], [3.332, 7.416, 18.437], [9.983, 3.497, 20.113], [4.591, 7.167, 20.081], [3.742, 1.964, 18.521], [8.167, 3.584, 23.769], [5.766, 1.824, 21.759], [6.148, 8.698, 19.7], [0.516, 1.823, 21.757], [9.456, 5.105, 15.888], [5.03, 0.792, 12.511], [7.019, 1.83, 23.343], [9.872, 8.935, 16.06], [5.593, 9.274, 16.587], [5.685, 5.414, 19.659], [0.498, 5.237, 19.637], [4.649, 6.888, 12.64], [4.354, 3.583, 22.245], [2.825, 0.344, 18.009], [2.916, 7.082, 23.767], [5.767, 8.83, 21.759], [5.662, 2.976, 16.846], [9.605, 0.083, 22.24], [7.019, 5.332, 23.343], [3.239, 8.832, 21.952], [0.476, 3.584, 23.711], [4.354, 7.084, 22.242], [5.726, 0.083, 23.715], [0.475, 0.082, 23.713], [7.126, 4.83, 18.396], [0.546, 1.728, 19.626], [6.169, 5.729, 13.117], [9.605, 7.083, 22.24], [3.512, 7.775, 13.924], [1.897, 8.88, 17.987], [8.597, 5.726, 14.256], [5.251, 1.777, 15.637], [2.001, 0.127, 19.905], [2.029, 6.213, 16.026], [1.175, 1.62, 11.705], [2.164, 4.518, 15.415], [2.586, 4.573, 13.695], [4.129, 5.47, 18.203], [4.946, 8.129, 11.176], [1.785, 6.89, 19.545], [6.708, 1.208, 14.826], [2.577, 7.744, 15.341], [3.473, 3.698, 18.392], [1.053, 1.212, 17.763], [7.243, 3.273, 17.554], [1.161, 8.745, 15.271], [0.502, 4.075, 15.376], [6.159, 0.409, 11.821], [3.163, 6.037, 11.746], [9.934, 0.124, 20.09], [7.151, 0.727, 18.579]]}, "structure_after_r2SCAN": {"cell_angstrom": [10.5, 10.5, 29.0], "elements": "O O O O Si O O Si O O O Si O O Si O O Si O O O O O O O O O O Si O Si O Si O O Si O Si O O O O Si O Si O O Si O O Si Si Si O O Si O O O O O Si Si O Si Si O Si Si Si O O O O O O O O O O O Hf Hf O Hf Hf O O O O O O O O O O O O O Hf O Hf O Hf O O O Hf O O O O Hf O O O O O Hf O Hf O Hf Hf Hf Hf Hf Hf Hf Hf O O O Hf Hf O O Hf O O O Hf O Hf O O O Ge O O Ge Ge O O O O O Ge Ge O Ge O O B O O B", "tags": "10111101010011110011001101001001100010001001010101010111000000010100100111211111222121211122212122222212121112221111221211211111212212222222111211111111111111111111111", "positions_angstrom": [[2.577, 1.824, 12.625], [8.316, 8.392, 5.41], [4.687, 3.347, 11.749], [2.395, 3.832, 10.901], [2.054, 4.914, 12.099], [8.345, 4.48, 12.129], [6.318, 6.711, 5.231], [4.14, 2.206, 12.798], [1.421, 1.264, 5.485], [3.727, 10.132, 9.97], [6.534, 1.057, 5.91], [5.37, 5.598, 5.923], [1.01, 9.803, 9.481], [4.301, 4.92, 9.45], [8.882, 7.591, 10.766], [0.449, 5.137, 11.943], [9.181, 1.003, 5.551], [1.27, 0.757, 8.782], [0.671, 10.478, 12.022], [10.325, 2.631, 12.244], [0.269, 9.429, 5.686], [5.67, 9.144, 5.718], [7.984, 7.139, 12.021], [3.427, 7.503, 9.048], [2.613, 5.385, 7.526], [4.261, 2.222, 9.476], [7.86, 4.992, 8.087], [8.038, 2.604, 7.268], [3.928, 3.596, 10.316], [3.978, 0.631, 5.686], [2.709, 4.539, 6.142], [9.159, 6.305, 9.851], [3.623, 8.549, 10.291], [3.137, 3.019, 6.439], [5.168, 0.045, 7.983], [8.206, 8.943, 8.31], [1.246, 1.832, 9.955], [0.126, 0.5, 6.068], [1.202, 4.577, 5.549], [2.591, 0.856, 7.855], [4.332, 2.741, 14.305], [9.595, 8.329, 7.731], [6.825, 8.054, 5.992], [6.133, 0.574, 10.463], [2.78, 1.459, 6.354], [8.664, 10.186, 14.869], [8.992, 4.563, 5.748], [7.711, 5.78, 12.889], [10.44, 6.802, 5.757], [7.188, 10.57, 12.596], [10.389, 5.257, 6.23], [0.928, 9.244, 11.005], [3.793, 6.082, 8.366], [10.282, 8.17, 11.288], [9.574, 3.775, 9.983], [7.191, 10.518, 14.244], [3.939, 5.173, 5.254], [8.042, 10.459, 7.744], [7.034, 8.044, 7.621], [0.086, 0.824, 7.681], [4.993, 6.322, 7.323], [9.786, 8.22, 6.116], [7.77, 4.099, 6.737], [8.16, 8.768, 9.902], [9.235, 4.966, 8.956], [4.84, 0.679, 9.446], [6.305, 4.276, 6.079], [5.329, 0.082, 6.36], [9.79, 4.016, 11.585], [7.97, 1.132, 6.632], [10.423, 5.112, 7.864], [2.332, 8.499, 11.267], [4.312, 4.168, 20.027], [1.63, 4.171, 19.128], [5.449, 7.444, 23.706], [7.413, 2.322, 18.745], [9.399, 9.149, 18.084], [4.215, 9.604, 18.643], [6.43, 0.568, 17.43], [6.519, 8.359, 17.765], [8.212, 2.193, 21.944], [1.492, 9.19, 23.332], [4.078, 0.441, 22.233], [2.912, 3.844, 16.581], [9.326, 3.943, 22.233], [8.338, 7.375, 18.38], [5.49, 5.688, 21.75], [6.834, 10.744, 19.732], [6.19, 9.35, 14.808], [9.645, 5.812, 18.006], [7.891, 7.439, 23.758], [2.639, 0.44, 23.757], [2.963, 5.691, 21.945], [4.072, 0.694, 16.238], [0.198, 7.443, 23.704], [6.954, 7.308, 19.95], [5.449, 3.94, 23.708], [0.242, 9.189, 21.747], [2.64, 3.94, 23.76], [1.491, 5.69, 23.332], [7.891, 0.44, 23.756], [6.744, 9.19, 23.334], [3.683, 8.307, 16.495], [1.492, 2.188, 23.332], [9.57, 7.475, 20.057], [0.24, 5.691, 21.746], [8.943, 7.452, 16.257], [0.346, 9.294, 19.589], [8.284, 3.79, 16.412], [2.962, 2.192, 21.944], [8.214, 9.19, 21.943], [8.211, 5.692, 21.942], [3.082, 7.747, 18.441], [9.742, 3.845, 20.106], [4.345, 7.498, 20.077], [3.53, 2.267, 18.545], [7.89, 3.942, 23.76], [5.49, 2.182, 21.75], [5.904, 9.023, 19.7], [0.239, 2.182, 21.748], [9.345, 5.332, 15.934], [4.975, 0.849, 12.521], [6.742, 2.189, 23.334], [9.811, 9.168, 16.07], [5.374, 9.552, 16.581], [5.444, 5.756, 19.645], [0.278, 5.567, 19.649], [4.606, 6.911, 12.6], [4.077, 3.942, 22.236], [2.598, 0.669, 17.998], [2.64, 7.44, 23.758], [5.49, 9.188, 21.75], [5.522, 3.284, 16.779], [9.328, 0.442, 22.231], [6.743, 5.69, 23.334], [2.962, 9.191, 21.943], [0.199, 3.942, 23.702], [4.078, 7.442, 22.233], [5.45, 0.442, 23.706], [0.199, 0.441, 23.704], [6.887, 5.151, 18.376], [0.294, 2.064, 19.606], [6.106, 5.731, 13.065], [9.328, 7.441, 22.231], [3.526, 7.829, 13.923], [1.615, 9.207, 17.952], [8.465, 5.841, 14.287], [5.159, 2.005, 15.642], [1.754, 0.461, 19.885], [1.871, 6.396, 15.916], [1.128, 1.618, 11.695], [2.013, 4.678, 15.372], [2.452, 4.601, 13.667], [3.885, 5.807, 18.197], [4.944, 8.122, 11.129], [1.546, 7.24, 19.556], [6.632, 1.428, 14.854], [2.469, 7.915, 15.253], [3.256, 4.003, 18.402], [0.824, 1.532, 17.754], [7.054, 3.575, 17.577], [1.05, 8.902, 15.163], [0.347, 4.259, 15.388], [6.12, 0.496, 11.838], [3.11, 6.062, 11.745], [9.678, 0.467, 20.065], [6.887, 1.046, 18.628]]}, "run_times": ["melt and quench of 2 cells with the learned potential PET-MAD, 64 runs (167 atoms): 2,628 to 5,734 s each on 4 vCPUs (AMD EPYC, Intel Xeon).", "r²SCAN relaxation, 127 runs (167 atoms): 89 to 947 s each on 16 vCPUs (AMD EPYC, Intel Xeon).", "HSE06 single point, 4 runs (167 atoms): 550 to 1,149 s each on 16 vCPUs (AMD EPYC, Intel Xeon)."]}